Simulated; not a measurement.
{"formula": "Tl2MgCdBr6", "space_group": "R-3", "property": "electric field gradients and quadrupole couplings", "method": {"name": "r²SCAN+rVV10", "program": "dft", "known_error": "In our tests on 74 crystals, 83 quadrupole couplings of various elements lay typically 10% from the measured ones, and within 25% four times in five, though small ones can be far off."}, "notes": ["The gradients are for atoms at rest. Vzz is the tensor's principal value of largest size. A coupling is the size of eQVzz/h, for the isotope's tabulated quadrupole moment Q (Stone, IAEA, INDC(NDS)-0833, 2021).", "Spin–orbit coupling is left out, which can move the gradients at and beside Tl. In our tests it moved some heavy elements' by next to nothing, and Bi's in Bi₂Se₃ by over half.", "We haven't compared a gradient at Tl with measurement, so the known error doesn't cover it.", "The remaining notes are on the crystal's structure and ground state.", "Without spin–orbit coupling, the gap in r²SCAN+rVV10 of a halide of Tl or Pb is typically about 10% too narrow."], "structure": {"cell": {"a": 7.588, "c": 17.92}, "sites": [["Tl", "6c", 0, 0, 0.2473], ["Mg", "3a", 0, 0, 0], ["Cd", "3b", 0, 0, 0.5], ["Br", "18f", 0.0079, 0.4357, 0.7494]], "relaxed_in": "r²SCAN+rVV10", "starting_structure": "a calculated one from the Alexandria database"}, "values": {"sites": {"Tl": {"Vzz_1e21_V_per_m2": 7.61, "asymmetry": 0.0}, "Mg": {"Vzz_1e21_V_per_m2": 0.15, "asymmetry": 0.0, "isotope": "25Mg", "quadrupole_coupling_size_MHz": 0.719, "highest_NQR_line_MHz": 0.216}, "Cd": {"Vzz_1e21_V_per_m2": 1.33, "asymmetry": 0.0}, "Br": {"Vzz_1e21_V_per_m2": 19.1, "asymmetry": 0.14, "Vzz_axis": "towards a neighbouring Cd", "isotope": "79Br", "quadrupole_coupling_size_MHz": 142, "highest_NQR_line_MHz": 71.4}}}, "ground_state": {"method": "r²SCAN+rVV10", "program": "dft", "energy_above_hull_meV_per_atom": 53, "magnetic_order": "none"}, "notes_on_the_results": {"notes": ["Among the atoms of Br, Vzz lies along 3 different directions.", "By Löwdin's projections, Br's p orbital along the axis of Vzz holds 1.82 electrons, and the two across it 1.88 each on average. These counts move charge from anions to cations, so they compare only between sites with like neighbours, and to about 0.03 electron. In our tests an imbalance of under 0.2 electron followed the gradient poorly.", "The remaining notes are on the crystal's structure and ground state.", "The crystal's relaxation began in space group R3 with 10 atoms in the primitive cell, and ended within 0.03 Å of the higher symmetry of space group R-3."]}, "run_times": {"this_property": ["r²SCAN+rVV10 single point with electric field gradients (10 atoms, 5×5×5 k-mesh): 35 s on 4 vCPUs (Intel Xeon).", "r²SCAN+rVV10 single point (10 atoms, 5×5×5 k-mesh): 42 s on 4 vCPUs (Intel Xeon).", "Together these used 5.1 vCPU-minutes."]}}